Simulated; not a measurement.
{"reaction": "[WO₃(H₃SiO₄)]⁻ + H₄SiO₄ + H₂O ⇌ [WO₂(H₃SiO₄)₂(OH)(H₂O)]⁻", "what": "Exchange of hydroxide, oxide or water for H₄SiO₄, to give W(VI) with 2 × silicate, at a net charge of −1", "ligand": {"name": "silicate", "as_a_neutral_molecule": "H₄SiO₄", "SMILES_without_its_movable_protons,_and_with_its_donors_numbered": "[O-:1][Si]([O-:2])([O-:3])[O-:4]"}, "about": "An equilibrium in water at 25 °C and infinite dilution, of the sort that decides what wet etches, cleans and polishes dissolve and keep in solution. A complex here has one central atom, and is given in its lowest form found, with whatever number of bound waters that has. Ions and ligands are crossed to fill series, so many of these species would really precipitate, polymerise or react further, or form too slowly to be seen, and none of that is considered.", "series": ["Exchange of hydroxide, oxide or water for H₄SiO₄, to give M(VI) with 2 × silicate, at a net charge of −1", "Exchange of hydroxide, oxide or water for L, with a charge of 0, to give W(VI) with 2 × L, at a net charge of −1", "Exchange of hydroxide, oxide or water for H₄SiO₄, to give W(VI) with n × silicate, at a net charge of −1", "Exchange of hydroxide, oxide or water for H₄SiO₄, to give W(VI) with 2 × silicate, at a net charge of q"], "method": {"solvent": "There are two models of the water, both inside a continuum. The fuller one gives each solute 12 explicit outer waters, beyond any that are bound to its centre. The other has no outer waters. The continuum has no hydrogen bonds, and hydrates small or highly charged ions too weakly, so without outer waters a reaction that neutralises charge is often too favourable by many powers of ten.", "structures": "The learned potential OrbMol-v2, with a cheap continuum and corrections from DFT, searched the number of bound waters, the donors, the protons' places, the shape and the conformation. The lowest forms were then relaxed in B3LYP-D4 by PySCF, in C-PCM water with SMD's radii, with def2-SVP on H to F, def2-TZVP on heavier atoms (less the main groups' f functions), and diffuse functions on N, chalcogens and halogens. They were ranked by their free energy in ωB97M-V, the main method, less 8 kJ/mol for each bound water, which is our estimate of its gain from outer waters. The lowest was given outer waters, as were any close second and any likely form with one or two more bound waters, which may last only among outer ones. The lowest of those was then taken, by that method and the potential's vibrations, or by DFT's own where those were in doubt. It's used in every method. The model with no outer waters uses the form from which that cluster was begun, which needn't be its own lowest. Except under its clusters, a species is described below as it is with no outer waters.", "outer_waters": "The learned potential searched about 250 arrangements of the outer waters on that form, and B3LYP-D4 relaxed the whole of the likeliest cluster in which the solute keeps its protons and ligands. Its vibrations are from one-sided differences of DFT's forces, less the potential's estimate of their anharmonic error. A solute X has the chemical potential of X(H₂O)₁₂, less that of (H₂O)₁₂ at a twelfth of the liquid's concentration. One minimum so stands for the liquid's many arrangements. Bound waters may come off as it relaxes, which leaves more than 12 outer ones, and those further ones are subtracted at water's own chemical potential. The solute's conformation isn't searched again among the waters, so it may keep an inner hydrogen bond that they would really open. A free ligand, or an ion with only water's ligands, usually has the mean of two or three independent searches. Any CCSD(T) value with outer waters is ωB97M-V's, plus what CCSD(T) changes in the reaction without them, in which each proton is for this counted as H₃O⁺ less H₂O. There is none if a species has another form among the waters.", "free_energies": "All methods share the terms for nuclear motion: a rigid rotor with B3LYP-D4's unscaled harmonic vibrations, from differences of its forces, with Grimme's free-rotor entropy for modes under about 100 cm⁻¹. Small imaginary wavenumbers, which waters' nearly free turns often give, count as real. The terms include the spin's multiplicity and the symmetry number, which for a complex and its clusters is that of its donors on the nearest ideal polyhedron, halved if it's chiral and its ligand isn't. A linear complex has the whole molecule's, if that is larger. Other forms, conformers and orbital degeneracy aren't counted. Solutes are at 1 mol/L, and water is the pure liquid.", "stand_ins": "So it searched again, with a closed-shell element standing in for the centre, for the forms and outer waters of [WO₃(H₃SiO₄)]⁻, and for the forms and outer waters of [WO₂(H₃SiO₄)₂(OH)]⁻. DFT relaxed both results with the real element, and the second was taken if it was clearly lower or a new form.", "energies": "Final energies are single points by PySCF, in the def2-TZVPD basis with density fitting, in SMD's continuum of water at 25 °C, with SMD18's radii for Br and I and at least 2 Å for each metal. Elements past Kr have def2's scalar-relativistic core potentials, and there is no other relativity, no spin–orbit coupling and no counterpoise correction. The second continuum is C-PCM, with 1.2 times the van der Waals radii (1.32 Å for H, and at least 2.4 Å for metals) and no surface tensions. The values in a vacuum are on the same structures. There most ions with two or more negative charges don't bind their last electrons, which only the basis holds in. CCSD(T) is a composite estimate of its basis limit in a vacuum, with ωB97M-V's solvation energy added: Hartree–Fock in quadruple zeta, MP2's correlation extrapolated from triple and quadruple zeta (both by PySCF), and Psi4's DLPNO-CCSD(T) less its local MP2 in triple zeta, with its normal cut-offs, but for a tight one on pairs and looser ones on triples. The bases are jun-cc-pV(n+d)Z for H, B to F and Al to Cl, cc-pwCVnZ for the d block, and aug-cc-pwCVnZ less its highest diffuse shell for the heavier p block, with core potentials from Cu on. The d block's outer cores and the heavier p block's d shells are correlated, and other cores are frozen. On 14 small reactions of ours, the local approximation was 0.014 eV (0.6% of their mean size) from canonical CCSD(T) on average, and at most 0.04 eV (3%), and bound every complex a little too weakly. The local approximation can err more for a metal's oxo ions than for other species. On seven such reactions it was within 0.04 eV of canonical CCSD(T) for four, and off by 1.0, 2.2 and 2.3 powers of ten for the rest, the last being for HMnO₄'s pKa with no outer waters, which it puts at −2.0 against the canonical −4.3 (about 50% off).", "water": "With outer waters, a water molecule's chemical potential is the step from (H₂O)₁₂ to (H₂O)₁₃, by the means of about 16 searches of each. Without them, it's that of one molecule in the continuum, at 55.34 mol/L.", "properties": "Charges, spins and Wiberg's bond orders are of ωB97M-V's orbitals in SMD, in intrinsic atomic orbitals that are built on the free atoms' Hartree–Fock orbitals. The frontier levels are that calculation's too, where the lowest empty one is often a diffuse state, and the dipole is about the centre of mass.", "tests": "Of 464 species that were searched again with twice the starts, 13 came out over 14 kJ/mol lower with outer waters, which is 2.5 powers of ten in a constant, and 13 as much higher. The largest fall was 25 kJ/mol. Of 925 searches of outer waters on ions that had several, 1 ended over 25 kJ/mol above their middle one, or the lower of two. Such a stray is left out, but wouldn't be noticed in a complex with a ligand, which nearly always has only one. In 189 reactions with no outer waters, ωB97M-V/def2-QZVPPD was 2.9 kJ/mol from the main method on average (4.2% of their free energies' mean size). In 189 reactions with no outer waters, ωB97M-V by Psi4 was 0.9 kJ/mol from the main method on average (1.3% of their free energies' mean size).", "runs": "The runs below include those on rival forms, whose warnings needn't apply to the forms that are used."}, "results": [{"model": "with 12 outer waters", "equation": "[WO₃(H₃SiO₄)]⁻ + H₄SiO₄ + H₂O ⇌ [WO₂(H₃SiO₄)₂(OH)(H₂O)]⁻", "known_error": "We found too few measured constants of this sort to check it. As a rough guide, this is the check of our binding constants. Against 553 binding constants that were measured, or follow from measured constants, ωB97M-V's values with 12 outer waters were 2.5 powers of ten off on average (50% of their mean size), with a mean error of +1.8.", "scatter": "Independent searches of one solute's outer waters scatter by about 6 kJ/mol, which here is a standard deviation of about 1.5 in the value.", "log₁₀ K of exchange": {"ωB97M-V": -0.5, "PBE0-D3(BJ)": -5.2, "r²SCAN-D4": -3.0}, "agreement": "The 3 methods agree in sign, and span 4.7. They share the structures and the model of the water, whose errors aren't in that spread."}, {"model": "with no outer waters", "equation": "[WO₃(H₃SiO₄)]⁻ + H₄SiO₄ ⇌ [WO₂(H₃SiO₄)₂(OH)]⁻", "known_error": "We found too few measured constants of this sort to check it. As a rough guide, this is the check of our binding constants. Against 553 binding constants that were measured, or follow from measured constants, ωB97M-V's values with no outer waters were 9.3 powers of ten off on average (185% of their mean size), with a mean error of +9.3.", "log₁₀ K of exchange": {"ωB97M-V": -0.2, "PBE0-D3(BJ)": -0.8, "r²SCAN-D4": 0.3, "LC-ωPBE-D3(BJ)": 0.0}, "in_another_continuum": {"ωB97M-V in C-PCM": 2.3}}], "free_energy's_parts_kJ_per_mol": {"ωB97M-V energy in a vacuum": -125.2, "ωB97M-V SMD solvation": 68.4, "B3LYP-D4 nuclear motion, with spin and symmetry": 58.1, "total with no outer waters": 1.3, "ωB97M-V change to the model with outer waters": 1.7, "total with 12 outer waters": 3.0}, "species": [{"species": "[WO₃(H₃SiO₄)]⁻", "spin": "singlet", "coordination_number": 4, "shape": "tetrahedral", "bonds_to_the_centre": [{"donor": "O of H₃SiO₄", "B3LYP-D4_lengths_Å": [1.906], "ωB97M-V_bond_orders": [0.73]}, {"donor": "O", "B3LYP-D4_lengths_Å": [1.761, 1.762, 1.762], "ωB97M-V_bond_orders": [1.48, 1.48, 1.48]}], "ωB97M-V_charges_e": {"W": 2.07, "H₃SiO₄": -0.47, "O, on average": -0.87}, "the_ligands'_movable_protons_are_on": {"O": 3}, "most_positive_proton": {"on": "O", "ωB97M-V_charge_e": 0.427, "B3LYP-D4_bond_length_Å": 0.969}, "ωB97M-V_levels_eV": {"highest filled": -10.312, "lowest empty": 0.597}, "ωB97M-V_dipole_D": 9.89, "ωB97M-V_SMD_solvation_energy_kJ_per_mol": -324.1, "CCSD_T1_diagnostic": 0.0199, "B3LYP-D4_zero_point_energy_kJ_per_mol": 145.5, "symmetry_number": 3, "searched": {"relaxations by the learned potential": 1320, "constitutions ranked by DFT": 110, "forms that DFT began to relax": 35}, "other_forms": [{"form": "[WO₂(H₃SiO₄)(OH)₂]⁻", "spin": "singlet", "shape": "square pyramidal", "donors": {"O of H₃SiO₄": 1, "O": 2, "OH": 2}, "the_ligands'_movable_protons_are_on": {"O": 3}, "free_energy_above_it_with_no_outer_waters_kJ_per_mol": {"ωB97M-V": 9.8, "PBE0-D3(BJ)": 14.3, "r²SCAN-D4": 7.2, "LC-ωPBE-D3(BJ)": 11.1}}, {"form": "[WO₂(H₃SiO₄)(OH)₂(H₂O)]⁻", "spin": "singlet", "shape": "octahedral", "donors": {"O of H₃SiO₄": 1, "O": 2, "OH": 2, "H₂O": 1}, "the_ligands'_movable_protons_are_on": {"O": 3}, "free_energy_above_it_with_no_outer_waters_kJ_per_mol": {"ωB97M-V": 22.2, "PBE0-D3(BJ)": 30.8, "r²SCAN-D4": 16.2, "LC-ωPBE-D3(BJ)": 27.0}}], "forms_compared_with_outer_waters": {"about": "Each is from its own search, and as DFT left it. Their free energies are by ωB97M-V and B3LYP-D4's vibrations, since the learned potential's were in doubt here.", "forms": [{"form": "[WO₃(H₃SiO₄)]⁻", "spin": "singlet", "shape": "tetrahedral", "donors": {"O of H₃SiO₄": 1, "O": 3}, "the_ligands'_movable_protons_are_on": {"O": 3}, "free_energy_kJ_per_mol": 0}, {"form": "[WO₂(H₃SiO₄)(OH)₂(H₂O)]⁻", "spin": "singlet", "shape": "octahedral", "donors": {"O of H₃SiO₄": 1, "O": 2, "OH": 2, "H₂O": 1}, "the_ligands'_movable_protons_are_on": {"O": 3}, "free_energy_kJ_per_mol": 4}, {"form": "[WO₂(H₃SiO₄)(OH)₂]⁻", "spin": "singlet", "shape": "square pyramidal", "donors": {"O of H₃SiO₄": 1, "O": 2, "OH": 2}, "the_ligands'_movable_protons_are_on": {"O": 3}, "free_energy_kJ_per_mol": 21}]}, "its_clusters_with_outer_waters": [{"hydrogen_bonds_given_to_the_outer_waters": 3, "hydrogen_bonds_taken_from_them": 7, "ωB97M-V_charge_on_them_e": -0.1, "B3LYP-D4_bonds_to_the_centre_Å": {"O of H₃SiO₄": [1.877], "O": [1.759, 1.77, 1.771]}, "ωB97M-V_chemical_potential_less_that_with_no_outer_waters_kJ_per_mol": -11.0}]}, {"species": "H₄SiO₄", "spin": "singlet", "the_ligands'_movable_protons_are_on": {"O": 4}, "most_positive_proton": {"on": "O", "ωB97M-V_charge_e": 0.428, "B3LYP-D4_bond_length_Å": 0.969}, "ωB97M-V_most_negative_donor's_charge_e": -0.92, "ωB97M-V_levels_eV": {"highest filled": -11.719, "lowest empty": 0.585}, "ωB97M-V_dipole_D": 0.04, "ωB97M-V_SMD_solvation_energy_kJ_per_mol": -61.8, "CCSD_T1_diagnostic": 0.011, "B3LYP-D4_zero_point_energy_kJ_per_mol": 146.7, "symmetry_number": 2, "searched": {"relaxations by the learned potential": 176, "constitutions ranked by DFT": 1, "forms that DFT began to relax": 5}, "its_clusters_with_outer_waters": [{"hydrogen_bonds_given_to_the_outer_waters": 4, "hydrogen_bonds_taken_from_them": 5, "ωB97M-V_charge_on_them_e": 0.13, "ωB97M-V_chemical_potential_less_that_with_no_outer_waters_kJ_per_mol": 3.9}, {"hydrogen_bonds_given_to_the_outer_waters": 4, "hydrogen_bonds_taken_from_them": 5, "ωB97M-V_charge_on_them_e": 0.13, "ωB97M-V_chemical_potential_less_that_with_no_outer_waters_kJ_per_mol": 3.7}, {"hydrogen_bonds_given_to_the_outer_waters": 4, "hydrogen_bonds_taken_from_them": 5, "ωB97M-V_charge_on_them_e": 0.12, "ωB97M-V_chemical_potential_less_that_with_no_outer_waters_kJ_per_mol": 6.5}]}, {"species": "[WO₂(H₃SiO₄)₂(OH)]⁻", "spin": "singlet", "coordination_number": 5, "shape": "distorted trigonal bipyramidal", "opposite_each_other": ["O of H₃SiO₄ and OH"], "bonds_to_the_centre": [{"donor": "O of H₃SiO₄", "B3LYP-D4_lengths_Å": [1.985, 1.989], "ωB97M-V_bond_orders": [0.6, 0.6]}, {"donor": "O", "B3LYP-D4_lengths_Å": [1.739, 1.756], "ωB97M-V_bond_orders": [1.62, 1.55]}, {"donor": "OH", "B3LYP-D4_lengths_Å": [1.955], "ωB97M-V_bond_orders": [0.74]}], "ωB97M-V_charges_e": {"W": 2.12, "H₃SiO₄, on average": -0.57, "O, on average": -0.76, "OH": -0.45}, "the_ligands'_movable_protons_are_on": {"O": 6}, "most_positive_proton": {"on": "O", "ωB97M-V_charge_e": 0.431, "B3LYP-D4_bond_length_Å": 0.969}, "ωB97M-V_levels_eV": {"highest filled": -10.717, "lowest empty": 0.532}, "ωB97M-V_dipole_D": 10.63, "ωB97M-V_SMD_solvation_energy_kJ_per_mol": -317.5, "CCSD_T1_diagnostic": 0.0179, "B3LYP-D4_zero_point_energy_kJ_per_mol": 300.5, "symmetry_number": 1, "searched": {"relaxations by the learned potential": 616, "constitutions ranked by DFT": 50, "forms that DFT began to relax": 18}, "other_forms": [{"form": "[WO₂(H₃SiO₄)₂(OH)(H₂O)]⁻", "spin": "singlet", "shape": "octahedral", "donors": {"O of H₃SiO₄": 2, "OH": 1, "O": 2, "H₂O": 1}, "the_ligands'_movable_protons_are_on": {"O": 6}, "free_energy_above_it_with_no_outer_waters_kJ_per_mol": {"ωB97M-V": 10.5, "PBE0-D3(BJ)": 16.7, "r²SCAN-D4": 8.9, "LC-ωPBE-D3(BJ)": 15.2}}, {"form": "[WO₂(H₂SiO₄)(H₃SiO₄)(H₂O)]⁻", "spin": "singlet", "shape": "octahedral", "donors": {"O of H₂SiO₄": 2, "O of H₃SiO₄": 1, "H₂O": 1, "O": 2}, "the_ligands'_movable_protons_are_on": {"O": 5}, "free_energy_above_it_with_no_outer_waters_kJ_per_mol": {"ωB97M-V": 12.8, "PBE0-D3(BJ)": 15.5, "r²SCAN-D4": 13.3, "LC-ωPBE-D3(BJ)": 14.3}}], "B3LYP-D4_harmonic_wavenumbers_cm⁻¹": "35 40 53 55 85 115 123 145 165 186 188 200 212 215 228 253 271 290 301 310 312 335 339 350 384 391 400 420 466 489 509 574 656 738 778 789 799 808 851 854 874 884 889 896 913 921 972 1005 1043 1066 3432 3599 3790 3807 3811 3812 3815", "B3LYP-D4_atoms_Å": "W 0.000 0.000 0.000; O 0.902 1.668 -0.588; Si 0.996 3.252 -0.312; O 1.222 3.667 1.254; O -0.383 3.932 -0.907; O 2.326 3.776 -1.126; O -1.170 1.313 0.930; Si -1.700 1.628 2.416; O -0.790 2.907 2.932; O -3.289 2.009 2.504; O -1.534 0.315 3.380; O -1.176 -0.612 -1.125; O 1.635 -0.818 -0.693; O 0.025 -1.032 1.420; H -0.970 3.331 3.785; H -0.522 4.879 -0.764; H -0.956 -0.375 2.994; H 2.580 4.706 -1.039; H -3.576 2.875 2.177; H 2.066 -0.348 -1.424; H 0.509 3.452 1.900", "its_clusters_with_outer_waters": [{"its_form_in_this_cluster": {"form": "[WO₂(H₃SiO₄)₂(OH)(H₂O)]⁻", "spin": "singlet", "shape": "octahedral", "donors": {"O of H₃SiO₄": 2, "O": 2, "OH": 1, "H₂O": 1}, "the_ligands'_movable_protons_are_on": {"O": 6}}, "hydrogen_bonds_given_to_the_outer_waters": 4, "hydrogen_bonds_taken_from_them": 8, "ωB97M-V_charge_on_them_e": -0.11, "B3LYP-D4_bonds_to_the_centre_Å": {"O of H₃SiO₄": [1.963, 2.04], "O": [1.747, 1.764], "OH": [1.945], "H₂O": [2.469]}, "ωB97M-V_chemical_potential_less_that_with_no_outer_waters_kJ_per_mol": -4.7}], "the_first_cluster's_B3LYP-D4_atoms_Å": "W 0.000 0.000 0.000; O 0.659 1.930 0.045; Si 0.563 3.475 -0.309; O 0.195 4.397 1.006; O -0.690 3.594 -1.411; O 1.948 4.028 -0.957; O -1.675 0.797 0.641; Si -2.735 1.949 0.973; O -2.025 3.026 2.009; O -3.201 2.744 -0.396; O -4.098 1.353 1.636; O -0.776 -1.448 -0.642; O 1.601 -0.249 -1.074; O 0.587 -0.530 1.557; H -2.604 3.638 2.491; H -0.760 4.386 -1.967; H -4.153 0.357 1.739; H 2.143 5.008 -1.032; H -2.464 3.194 -0.863; H 2.100 0.540 -1.393; H -0.583 4.061 1.508; O 1.912 -1.603 -3.430; H 1.743 -1.265 -2.518; H 1.567 -0.872 -3.980; O 2.381 6.638 -1.090; H 3.290 6.879 -0.853; H 1.823 6.934 -0.325; O -3.480 -1.750 -0.825; H -2.494 -1.745 -0.787; H -3.683 -0.927 -1.320; O -3.598 0.661 -2.233; H -4.105 0.836 -3.040; H -3.669 1.472 -1.683; O 0.728 7.105 1.033; H 0.445 6.163 1.087; H -0.075 7.599 0.808; O 2.896 1.809 -2.417; H 2.241 1.692 -3.142; H 2.686 2.670 -1.999; O 0.944 0.961 -4.228; H 0.214 0.914 -3.568; H 0.573 1.413 -5.000; O 4.516 -0.440 -3.193; H 3.693 -0.957 -3.334; H 4.175 0.417 -2.872; O -0.854 0.936 -2.119; H -1.800 0.698 -2.270; H -0.862 1.916 -2.051; O -5.252 2.826 3.698; H -4.886 2.281 2.966; H -5.886 3.417 3.267; O -4.014 -1.277 1.755; H -4.782 -1.788 2.052; H -3.874 -1.513 0.793; O -1.573 -1.552 3.209; H -0.855 -1.212 2.640; H -2.389 -1.460 2.675"}], "run_times": ["a search by a learned potential (OrbMol-v2, with a cheap continuum), with single points by B3LYP-D4 in C-PCM water in PySCF (21 atoms): 228 s on 16 vCPUs (AMD EPYC).", "relaxation of the likeliest forms by B3LYP-D4 in C-PCM water, in PySCF, 6 runs (15 to 18 atoms): 157 to 654 s each on 8 vCPUs (AMD EPYC, Intel Xeon).", "a search by a learned potential (OrbMol-v2, with a cheap continuum), with single points and forces by B3LYP-D4 in C-PCM water in PySCF, 3 runs (21 to 27 atoms): 246 to 692 s each on 16 vCPUs (AMD EPYC, Intel Xeon).", "a search by a learned potential (OrbMol-v2, with a cheap continuum and a closed-shell stand-in for the centre), with single points by B3LYP-D4 in C-PCM water in PySCF (21 atoms): 162 s on 16 vCPUs (Intel Xeon).", "a search by a learned potential (OrbMol-v2, with a cheap continuum and a closed-shell stand-in for the centre), with single points and forces by B3LYP-D4 in C-PCM water in PySCF, 3 runs (21 to 27 atoms): 193 to 924 s each on 16 vCPUs (AMD EPYC, Intel Xeon).", "a search by a learned potential (OrbMol-v2, with a cheap continuum), with single points by B3LYP-D4 in C-PCM water in PySCF, 2 runs (3 to 9 atoms): 18 to 60 s each on 8 vCPUs (AMD EPYC).", "relaxation of the likeliest forms by B3LYP-D4 in C-PCM water, in PySCF, 2 runs (3 to 9 atoms): 17 to 154 s each on 4 vCPUs (AMD EPYC).", "vibrations by B3LYP-D4 in C-PCM water, in PySCF, 2 runs (3 to 9 atoms): 5 to 172 s each on 4 vCPUs (AMD EPYC).", "def2-TZVPD single points in PySCF, in four functionals in SMD water, and in ωB97M-V also in C-PCM and a vacuum, 15 runs (3 to 18 atoms): 11 to 1,039 s each on 4 vCPUs (AMD EPYC, Intel Xeon).", "vibrations by B3LYP-D4 in C-PCM water, in PySCF, 6 runs (12 to 24 atoms): 135 to 1,358 s each on 16 vCPUs (AMD EPYC).", "a search for forms with more bound waters by a learned potential (OrbMol-v2, with a cheap continuum), with single points by B3LYP-D4 in C-PCM water in PySCF, 2 runs (21 to 27 atoms): 108 to 196 s each on 8 vCPUs (AMD EPYC, Intel Xeon).", "a search of outer waters by a learned potential (OrbMol-v2, with a cheap continuum), 9 runs (45 to 60 atoms): 572 to 1,342 s each on 32 vCPUs (AMD EPYC, Intel Xeon).", "relaxation with outer waters by B3LYP-D4 in C-PCM water, in PySCF, 11 runs (45 to 54 atoms): 342 to 1,455 s each on 16 vCPUs (AMD EPYC, Intel Xeon).", "a search of outer waters by a learned potential (OrbMol-v2, with a cheap continuum), with a closed-shell stand-in for the centre, 6 runs (48 to 60 atoms): 1,049 to 2,568 s each on 32 vCPUs (AMD EPYC, Intel Xeon).", "def2-TZVPD single points in PySCF, in three functionals in SMD water, 4 runs (45 to 48 atoms): 561 to 944 s each on 16 vCPUs (AMD EPYC, Intel Xeon).", "def2-TZVPD single points in PySCF, in three functionals in SMD water, 5 runs (51 to 60 atoms): 805 to 1,594 s each on 32 vCPUs (AMD EPYC, Intel Xeon).", "vibrations with outer waters by B3LYP-D4 in C-PCM water, in PySCF, 16 runs (45 to 57 atoms): 1,294 to 4,164 s each on 32 vCPUs (AMD EPYC, Intel Xeon).", "relaxation of the likeliest forms by B3LYP-D4 in C-PCM water, in PySCF, 2 runs (24 atoms): 711 to 890 s each on 16 vCPUs (AMD EPYC).", "def2-TZVPD single points in PySCF, in four functionals in SMD water, and in ωB97M-V also in C-PCM and a vacuum, 4 runs (21 to 24 atoms): 678 to 745 s each on 8 vCPUs (AMD EPYC).", "relaxation with outer waters by B3LYP-D4 in C-PCM water, in PySCF, 4 runs (57 to 60 atoms): 1,375 to 2,131 s each on 32 vCPUs (AMD EPYC)."]}